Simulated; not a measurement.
{"formula": "SrCa4La", "space_group": "P4/mmm", "property": "plasma frequency and Fermi velocity", "method": {"name": "r²SCAN", "program": "The DFT code and BoltzTraP2 26.3.1", "known_error": "In our tests on 28 metals, its plasma frequencies missed the measured ones by 13% in the median and were mostly too high, most of all in the magnets Fe and FeSn, at 1.7 and 2.6 times the measured."}, "notes": ["BoltzTraP2 interpolated the bands from 1309 irreducible k-points. The sums over the Fermi surface are at 300 K, without spin–orbit coupling. The plasma frequency is Drude's, unscreened. All electrons are taken to have one mean free path λ, which isn't calculated. Correlations that make electrons heavier are left out.", "These are the figures of the magnetic order that is given, and can change much with that order.", "The remaining notes are on the crystal's structure and ground state.", "r²SCAN can give a metal moments that are too large, or that the real one lacks, and can choose the wrong order."], "values": {"plasma_frequency_eV": 2.33, "rms_fermi_velocity_1e5_m_per_s": 3.25, "resistivity_times_mean_free_path_1e-16_ohm_m2": 31.6, "lowest_plasma_frequency_eV": 1.5, "highest_plasma_frequency_eV": 2.66, "resistivity_times_mean_free_path_along_best_axis_1e-16_ohm_m2": 24.9, "resistivity_times_mean_free_path_along_worst_axis_1e-16_ohm_m2": 67.3, "spin_polarisation_of_current_percent": -34}, "structure": {"cell": {"a": 4.053, "c": 16.334}, "sites": [["Sr", "1a", 0, 0, 0], ["Ca", "2g", 0, 0, 0.345], ["Ca", "2h", 0.5, 0.5, 0.183], ["La", "1d", 0.5, 0.5, 0.5]], "relaxed_in": "r²SCAN", "starting_structure": "a calculated one from the Alexandria database"}, "ground_state": {"method": "r²SCAN", "program": "dft", "energy_above_hull_meV_per_atom": 44, "magnetic_order": "ferromagnetic"}, "notes_on_the_results": {"notes": ["The plasma frequency is 2.66 eV in the ab plane and 1.50 along c, with a root mean square of 2.33.", "The resistivity times λ is 24.9 × 10⁻¹⁶ Ω m² in the ab plane and 67.3 along c, with a harmonic mean of 31.6.", "The mean plasma frequency is 1.34 eV for the majority spin and 1.91 eV for the minority spin, which add in squares. In these sums the two spins have 0.33 and 0.55 states per eV and atom, with root-mean-square velocities of 3.06 and 3.37 × 10⁵ m/s. With one relaxation time, the current's spin polarisation is 34%, in favour of the minority spin."]}, "run_times": {"this_property": ["r²SCAN single point with band energies, 9 runs (6 atoms, 512 k-points, spin-polarised): from 21 s (bands at 40 k-points) to 52 s (bands at 1,309 k-points) on 16 vCPUs (AMD EPYC), summing to 5.2 min.", "BoltzTraP2, band interpolation and Boltzmann transport, 5 runs (6 atoms, 17 bands): from 5 s (90 irreducible k-points) to 17 s (1,309 irreducible k-points) on 4 vCPUs (AMD EPYC), summing to 41 s.", "Together these used 85 vCPU-minutes."]}}